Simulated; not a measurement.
{"formula": "Cs3GeF7", "space_group": "P4/mbm", "property": "large polarons", "method": {"name": "r²SCAN, by Fröhlich's model and Feynman's solution of it, from the band masses, the Born charges and the vibrations at Γ", "program": "dft", "known_error": "In our tests on six simple semiconductors and halides, the electrons' coupling lay within 20% of the value that follows from measurements in five (listed by Devreese, arXiv:cond-mat/0004497) and was half of it in CuCl (whose measured phonon we took from memory), and holes, edges of d or f bands and compounds of Pb, Bi or Po weren't tested."}, "notes": ["Masses are in electron masses, at the polar phonons' energy from each band edge, and α is the Fröhlich coupling. The model leaves out short-range forces, which can trap a carrier whatever its α.", "The remaining notes are on the crystal's structure and ground state.", "The gap of a halide in r²SCAN is typically 25 to 35% too narrow, by our tests."], "caution": "Some of these results are doubtful; see the notes after them.", "structure": {"cell": {"a": 8.349, "c": 6.26}, "sites": [["Cs", "2a", 0, 0, 0], ["Cs", "4h", 0.1924, 0.6924, 0.5], ["Ge", "2d", 0, 0.5, 0], ["F", "2b", 0, 0, 0.5], ["F", "4g", 0.1527, 0.6527, 0], ["F", "8k", 0.3924, 0.8924, 0.2054]], "relaxed_in": "r²SCAN", "starting_structure": "a measured one from the Crystallography Open Database"}, "values": {"electron_frohlich_coupling": 6.04, "electron_polaron_binding_meV": null, "electron_polaron_mass_m_e": null, "hole_frohlich_coupling": 19.4, "hole_polaron_binding_meV": null, "hole_polaron_mass_m_e": null, "mean_longitudinal_polar_phonon_meV": 25}, "ground_state": {"method": "r²SCAN", "program": "dft", "energy_above_hull_meV_per_atom": 0, "magnetic_order": "none"}, "notes_on_the_results": {"notes": ["ε∞ is 2.20 and ε₀ is 8.04, and 1/ε∞ − 1/ε₀, as a mean over directions, is 0.330. The longitudinal polar modes that screen most lie between 12 and 76 meV. One mean stands for them only roughly.", "Electrons, at Γ: the conductivity mass is 0.55, and α uses ⟨√m⟩² = 0.55. Summed over the polar modes, α is 6.04, and with a mean phonon of 25 meV the length √(ħ/2mω) is 16.6 Å. The polaron is bound by 170 meV, and its mass is 3.9. The polaron's binding and mass count as no value, since so strongly coupled a carrier may well trap itself and hop, which a large polaron's model doesn't describe.", "Holes, at Γ: the conductivity mass is 3.3, and α uses ⟨√m⟩² = 5.7, over 2 bands. Summed over the polar modes, α is 19.42, and with a mean phonon of 25 meV the length √(ħ/2mω) is 5.2 Å. The polaron is bound by 1080 meV, and its mass is 34000. With the band's anisotropy, the coupling is taken to add to the polaron's mass as α = 27.29 would in a round band. The bands' mixing, which is left out, would make the polaron heavier. By direction and band, the masses run from about 1.0 to 34 or more, so one mass stands for them only roughly. The polaron's binding and mass count as no value, since so strongly coupled a carrier may well trap itself and hop, which a large polaron's model doesn't describe."]}, "run_times": {"this_property": ["r²SCAN DFPT Γ-point phonons, permittivity and Born charges with their ground state (22 atoms, 24 k-points, further k-points of its own for the field's response): 38 s on 16 vCPUs (AMD EPYC).", "r²SCAN single point with band energies (22 atoms, 24 k-points, bands at 49 k-points): 12 s on 16 vCPUs (AMD EPYC).", "Together these used 13 vCPU-minutes."]}}